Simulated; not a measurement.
{"formula": "CdHfTeO6", "space_group": "P-31c", "property": "electric field gradients and quadrupole couplings", "method": {"name": "r²SCAN", "program": "dft", "known_error": "In our tests on 74 crystals, 83 quadrupole couplings of various elements lay typically 10% from the measured ones, and within 25% four times in five, though small ones can be far off."}, "notes": ["The gradients are for atoms at rest. Vzz is the tensor's principal value of largest size. A coupling is the size of eQVzz/h, for the isotope's tabulated quadrupole moment Q (Stone, IAEA, INDC(NDS)-0833, 2021).", "Spin–orbit coupling is left out, which can move the gradients at and beside Hf and Te. In our tests it moved some heavy elements' by next to nothing, and Bi's in Bi₂Se₃ by over half.", "The remaining notes are on the crystal's structure and ground state.", "The gap in r²SCAN is typically 20 to 30% too narrow, by our tests."], "structure": {"cell": {"a": 5.35, "c": 9.468}, "sites": [["Cd", "2b", 0, 0, 0], ["Hf", "2c", "1/3", "2/3", 0.25], ["Te", "2d", "2/3", "1/3", 0.25], ["O", "12i", 0.0221, 0.3765, 0.6377]], "relaxed_in": "r²SCAN", "starting_structure": "a calculated one from the Alexandria database"}, "values": {"sites": {"Cd": {"Vzz_1e21_V_per_m2": 0.78, "asymmetry": 0.0}, "Hf": {"Vzz_1e21_V_per_m2": 23.7, "asymmetry": 0.0, "isotope": "177Hf", "quadrupole_coupling_size_MHz": 1932, "highest_NQR_line_MHz": 414}, "Te": {"Vzz_1e21_V_per_m2": 2.24, "asymmetry": 0.0}, "O": {"Vzz_1e21_V_per_m2": 10.3, "asymmetry": 0.45, "Vzz_axis": "towards a neighbouring Te", "isotope": "17O", "quadrupole_coupling_size_MHz": 6.4, "highest_NQR_line_MHz": 1.85}}}, "ground_state": {"method": "r²SCAN", "program": "dft", "energy_above_hull_meV_per_atom": 45, "magnetic_order": "none"}, "notes_on_the_results": {"notes": ["By Löwdin's projections, O's p orbital along the axis of Vzz holds 1.53 electrons, and the two across it 1.78 each on average. These counts move charge from anions to cations, so they compare only between sites with like neighbours, and to about 0.03 electron. In our tests such counts followed large changes of a gradient, but not always those of about 10%.", "The remaining notes are on the crystal's structure and ground state.", "The crystal lies 45 meV per atom above another structure of this formula, one from our own calculations in space group P321."]}, "run_times": {"this_property": ["r²SCAN single point with electric field gradients (18 atoms, 196 k-points): 16 s on 4 vCPUs (Intel Xeon).", "r²SCAN single point (18 atoms, 196 k-points): 26 s on 4 vCPUs (Intel Xeon).", "Together these used 2.8 vCPU-minutes."]}}